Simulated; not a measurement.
{"formula": "Ba5SrTe6", "space_group": "C2/m", "property": "Seebeck coefficient against doping and temperature", "of": {"carriers": "holes"}, "method": {"name": "Boltzmann equation at a constant relaxation time, on r²SCAN's bands with spin–orbit coupling and without rVV10", "program": "The DFT code and BoltzTraP2 26.3.1", "known_error": "In our only tests with gaps over 1 eV in r²SCAN, on three oxides and TiCoSb, whose gaps reach 2.2 eV, it fell short of all 14 measured coefficients, typically by a third. Our checks add no k-points between the lines that a note describes, so a value can occasionally be off by several times what they show, above all where many bands cross near an edge, as in a supercell."}, "notes": ["Each mass is that of one parabolic band with as many holes and the same conductivity or Seebeck coefficient.", "The values without an axis are for grains of all orientations side by side. In so low a symmetry the axes are the conductivity's principal ones, which are found anew at each doping and temperature.", "While one sign of carrier conducts, the coefficient depends on how the relaxation time changes with energy, and not on its length. The second set of values has scattering in proportion to the density of states, which in doped crystals missed measurements by more, nearly always falling short, and sometimes had the wrong sign.", "Doping only moves the Fermi level in the static crystal's bands, which is crude at 10²¹ per cm³. Phonon drag and polarons are left out, and whether the crystal can be so doped or so heated isn't calculated.", "The remaining notes are on the crystal's structure and ground state.", "The gap in r²SCAN+rVV10 is typically 20 to 30% too narrow, by our tests.", "With spin–orbit coupling a gap in r²SCAN+rVV10 is usually too narrow, so it needn't be nearer the real one than the gap without."], "caution": "Some of these results are doubtful; see the notes after them.", "values": {"net_doping_per_cm3": [1e+18, 1e+19, 1e+20, 1e+21], "seebeck_coefficient_microvolt_per_K": {"300 K": [482, 287, 118, 40], "600 K": [581, 384, 198, 78], "900 K": [646, 448, 258, 110]}, "seebeck_coefficient_with_scattering_by_density_of_states_microvolt_per_K": {"300 K": [430, 236, 74, 1], "600 K": [517, 320, 136, 10], "900 K": [571, 373, 182, 30]}, "seebeck_coefficient_by_axis_microvolt_per_K": {"best conducting": {"300 K": [481, 286, 118, 39], "600 K": [580, 384, 198, 81], "900 K": [646, 449, 258, 113]}, "second": {"300 K": [482, 287, 118, 40], "600 K": [580, 383, 198, 78], "900 K": [647, 450, 259, 112]}, "third": {"300 K": [483, 288, 118, 40], "600 K": [581, 384, 199, 76], "900 K": [644, 446, 256, 106]}}, "conductivity_over_relaxation_time_1e18_per_ohm_m_s": {"300 K": [0.049, 0.49, 4.6, 33], "600 K": [0.044, 0.44, 4.2, 32], "900 K": [0.039, 0.39, 3.8, 29]}, "conductivity_over_relaxation_time_by_axis_1e18_per_ohm_m_s": {"best conducting": {"300 K": [0.049, 0.49, 4.6, 34], "600 K": [0.044, 0.44, 4.2, 32], "900 K": [0.039, 0.39, 3.8, 30]}, "second": {"300 K": [0.049, 0.49, 4.6, 33], "600 K": [0.044, 0.44, 4.2, 32], "900 K": [0.039, 0.39, 3.8, 29]}, "third": {"300 K": [0.049, 0.49, 4.6, 33], "600 K": [0.044, 0.44, 4.2, 32], "900 K": [0.039, 0.39, 3.7, 29]}}, "undoped_seebeck_coefficient_microvolt_per_K": {"900 K": -304}, "undoped_seebeck_coefficient_with_scattering_by_density_of_states_microvolt_per_K": {"900 K": -367}, "undoped_seebeck_coefficient_by_axis_microvolt_per_K": {"best conducting": {"900 K": -318}, "second": {"900 K": -308}, "third": {"900 K": -287}}, "undoped_conductivity_over_relaxation_time_1e18_per_ohm_m_s": {"900 K": 0.00023}, "undoped_conductivity_over_relaxation_time_by_axis_1e18_per_ohm_m_s": {"best conducting": {"900 K": 0.00023}, "second": {"900 K": 0.00023}, "third": {"900 K": 0.00023}}, "undoped_carriers_of_each_sign_per_cm3": {"900 K": 2200000000000000.0}, "fermi_level_below_the_valence_band_top_eV": {"300 K": [-0.08, -0.02, 0.08, 0.3], "600 K": [-0.22, -0.1, 0.04, 0.29], "900 K": [-0.38, -0.2, -0.01, 0.26]}, "conductivity_mass_in_electron_masses": {"300 K": [0.57, 0.58, 0.61, 0.84], "600 K": [0.64, 0.64, 0.67, 0.88], "900 K": [0.72, 0.72, 0.75, 0.96]}, "seebeck_mass_in_electron_masses": {"300 K": [0.91, 0.92, 0.95, 1.3], "600 K": [0.98, 0.99, 1.0, 1.4], "900 K": [1.1, 1.1, 1.1, 1.3]}, "highest_power_factor_over_relaxation_time_1e10_W_per_m_K2_s": {"300 K": 6.4, "600 K": 20, "900 K": 36}, "doping_at_that_power_factor_per_cm3": {"300 K": 8e+19, "600 K": 1e+21, "900 K": 7e+20}, "seebeck_coefficient_at_that_power_factor_microvolt_per_K": {"300 K": 129, "600 K": 78, "900 K": 128}, "with_a_coefficient_of_at_least_100_microvolt_per_K": {"highest_power_factor_over_relaxation_time_1e10_W_per_m_K2_s": {"600 K": 19}, "doping_at_that_power_factor_per_cm3": {"600 K": 5e+20}, "seebeck_coefficient_at_that_power_factor_microvolt_per_K": {"600 K": 101}}, "gap_of_these_bands_eV": 1.71}, "structure": {"cell": {"a": 8.526, "b": 14.764, "c": 8.524, "beta": 109.49}, "sites": [["Ba", "2a", 0, 0, 0], ["Ba", "4g", 0, 0.3319, 0], ["Ba", "4h", 0, 0.1662, 0.5], ["Sr", "2d", 0, 0.5, 0.5], ["Te", "4i", 0.2563, 0, 0.7464], ["Te", "8j", 0.2447, 0.337, 0.7453]], "relaxed_in": "r²SCAN+rVV10", "starting_structure": "a calculated one from the Alexandria database"}, "ground_state": {"method": "r²SCAN+rVV10", "program": "dft", "energy_above_hull_meV_per_atom": 6, "magnetic_order": "none"}, "notes_on_the_results": {"notes": ["The bands have a gap of 1.71 eV, against a gap of 1.98 eV without spin–orbit coupling.", "Within 0.3 eV of their top, the valence bands have maxima at Γ (one valley, shared by 2 bands).", "The sums count the calculated bands' states within 1.2 eV of the band edges, with BoltzTraP2's limit on the Fermi function's argument (fd._FD_XMAX) set to 60. For the second set, our script finds the mean squared velocity at each energy in bins of 0.005 meV, on up to eight randomly shifted k-meshes.", "BoltzTraP2 interpolated the bands from 1,107 k-points that symmetry leaves distinct, and misses further points near the edges by about 1 meV. The crystal's lattice planes lie up to 8.0 Å apart, so each k-point near a band edge was put on a line of 16 across the zone, at right angles to those planes. As a check, the sums were repeated with lines of half as many, and with a Fourier series that is smoother from one line to the next, each time with other random shifts. That changes the given tables of Seebeck coefficients and conductivities by 3% or less, with a coefficient's size taken as at least 86 μV/K and at most 500.", "The undoped values hang on the gap, and the coefficient above all on the assumption that electrons and holes have the same relaxation time. At 900 K they hold only for a perfect crystal, since a real one's defects can outnumber so few carriers. At 300 and 600 K so few carriers cross the gap that they aren't given.", "The highest power factor is sought among the dopings of 10¹⁷ to 10²¹ per cm³ that give the coefficient the carriers' own sign, and leave the Fermi level within 0.5 eV of the gap. At 600 K it is still rising at one of those limits. At 600 K its coefficient is under 100 μV/K in size, so the carriers' own conduction of heat would leave a poor thermoelectric."]}, "run_times": {"this_property": ["r²SCAN single point (12 atoms, 3×3×3 k-mesh): 14 s on 4 vCPUs (AMD EPYC).", "r²SCAN single point (12 atoms, 100 k-points): 14 s on 16 vCPUs (AMD EPYC).", "r²SCAN single point with band energies, 3 runs (12 atoms, 3×3×3 k-mesh): from 15 s (bands at 47 k-points) to 17 s (bands at 51 k-points) on 16 vCPUs (AMD EPYC), summing to 49 s.", "r²SCAN+SOC single point with band energies, 3 runs (12 atoms, 3×3×3 k-mesh): from 62 s (bands at 33 k-points) to 3.9 min (bands at 188 k-points) on 16 vCPUs (Intel Xeon), summing to 8.3 min.", "r²SCAN+SOC single point with band energies, 3 runs (12 atoms, 3×3×3 k-mesh): from 3.4 min (bands at 236 k-points) to 5.7 min (bands at 237 k-points) on 16 vCPUs (Intel Xeon), summing to 13 min.", "BoltzTraP2, band interpolation and Boltzmann transport, 3 runs (12 atoms, 15 bands): from 15 s to 20 s (both of those: 1,107 irreducible k-points) on 4 vCPUs (AMD EPYC), summing to 52 s.", "BoltzTraP2, band interpolation and search for valleys (12 atoms, 15 bands, 404 irreducible k-points): 3 s on 4 vCPUs (Intel Xeon).", "Together these used 6.0 vCPU-hours."]}}